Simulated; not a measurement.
{"formula": "C10H18Cu2N4O10", "space_group": "P-1", "property": "magnetic ordering temperature, exchange couplings and magnons", "method": {"name": "r²SCAN+rVV10 fit to collinear orders' energies, with a classical Monte Carlo", "program": "The DFT code and UppASD 6.0.2", "known_error": "Our tests had too few crystals with such spins to give its error."}, "notes": ["These values belong to the calculated collinear order, which may well not be the real one, and another order would have others.", "The couplings are from the energies of collinear orders, with the relaxed crystal held. 16 runs were made, in cells of up to 88 atoms. The k-meshes have 12 to 36 points.", "The Curie–Weiss temperature is much rougher than an ordering temperature, and can have the wrong sign where couplings compete.", "With the same couplings, quantum spins S would have mean-field and Curie–Weiss temperatures (S + 1)/S times as large as these classical ones.", "The remaining notes are on the crystal's structure and ground state.", "r²SCAN binds monovalent Cu in oxides too weakly against divalent Cu and the metal, by about 0.1 eV for each Cu atom in our test against measurement. So it makes Cu₂O unstable against CuO and Cu, though the real one is stable.", "Without a U, the gap in r²SCAN+rVV10 of a compound with moments on an open d shell can be several times too narrow.", "r²SCAN+rVV10 can choose the wrong magnetic order, or give one to a crystal that really has none."], "caution": "Some of these results are doubtful; see the notes after them.", "structure": {"cell": {"a": 7.155, "b": 7.398, "c": 7.615, "alpha": 89.85, "beta": 77.56, "gamma": 81.79}, "sites": [["N", "2i", 0.0285, 0.2723, 0.1826], ["N", "2i", 0.382, 0.6568, 0.8007], ["H", "2i", -0.0376, 0.2915, 0.3154], ["H", "2i", 0.082, 0.3891, 0.1419], ["H", "2i", 0.1406, 0.1674, 0.1645], ["H", "2i", 0.1512, 0.6153, 0.3798], ["H", "2i", 0.1807, 0.0276, 0.4223], ["H", "2i", 0.1982, 0.4809, 0.5256], ["H", "2i", 0.3861, 0.6733, 0.6671], ["H", "2i", 0.385, 0.5199, 0.8235], ["H", "2i", 0.5043, 0.6901, 0.8322], ["Cu", "2i", 0.1545, 0.7974, 0.9605], ["C", "2i", 0.1571, 0.1885, 0.7374], ["C", "2i", 0.3214, 0.0183, 0.4559], ["C", "2i", 0.339, 0.0963, 0.6163], ["C", "2i", 0.4545, 0.8364, 0.1676], ["C", "2i", 0.4804, 0.9223, 0.3379], ["O", "2i", 0.0811, 0.3429, 0.7016], ["O", "2i", 0.0829, 0.0923, 0.8643], ["O", "2i", 0.241, 0.586, 0.4586], ["O", "2i", 0.2918, 0.8916, 0.1273], ["O", "2i", 0.4135, 0.278, 0.9185]], "relaxed_in": "r²SCAN+rVV10", "starting_structure": "a measured one from the Crystallography Open Database"}, "values": {"curie_temperature_K": null}, "ground_state": {"method": "r²SCAN+rVV10", "program": "dft", "energy_above_hull_meV_per_atom": 117, "magnetic_order": "ferromagnetic", "kind_of_order_is_decided_in_this_method": false}, "notes_on_the_results": {"notes": ["The fit is too poor for any of the figures below to be given as a value. Such a misfit comes from couplings of more than two spins, from orbitals that are filled differently in different orders, or from longer couplings than could be fitted.", "They are fitted to E = −Σ J e·e over pairs of unit vectors, so a positive J favours parallel spins. There are 7 couplings, out to 7.6 Å, which take in those of longer bonds. Of the couplings, 4 are too small to tell from none, and taken as none. The fit misses the energies by 0.10 meV per spin, where those energies span 0.97 meV per spin. The spins are Cu 1.0 μB, by the orders' net moments.", "The chief couplings in meV, each with the first atom's number of such neighbours: Cu–Cu +0.53 (1 at 3.43 Å), −0.17 (1 at 5.18 Å), −0.09 (2 at 7.15 Å).", "All of one atom's couplings add up to: Cu +0.19 meV.", "Cooled in UppASD, the model ends in a spiral or canted state, 0.34 meV per spin below this order. That gain is 78.4% of the cooled state's energy. In that state the Cu–Cu pairs at 5.18 Å that are parallel in this order have a mean cosine of −1.00, and the Cu–Cu pairs at 7.15 Å that are parallel in this order have a mean cosine of −1.00.", "In a classical Monte Carlo (UppASD) the cooled state orders at 0.99 K, against 3.4 K in mean field. That state isn't the collinear order that was calculated. In one direction its order has next to no stiffness, since its layers or chains are hardly coupled or since couplings cancel, and a lone layer or chain of such spins never quite orders. So the Monte Carlo's figure is only an estimate: the temperature at which the order spreads across the finite sample that was simulated, or across one of its layers. Whether and where the real crystal orders would depend on its anisotropy and on quantum fluctuations, which are left out. The Curie–Weiss temperature is +0.73 K.", "The remaining notes are on the crystal's structure and ground state.", "The magnetic order is undecided, since the lowest states are too close to rank with confidence.", "The gap depends on the order: in r²SCAN+rVV10 and on the same k-points, another state, with opposed spins and no net moment, has a gap that is 0.09 eV wider."]}, "run_times": {"this_property": ["r²SCAN+rVV10 single point, 16 runs (spin-polarised): from 15 s (44 atoms, 36 k-points) to 32 s (88 atoms, 12 k-points) on 16 vCPUs (AMD EPYC), summing to 6.2 min.", "UppASD, classical Heisenberg Monte Carlo temperature scan with the model's ground state (2 spins and 4 couplings per cell, supercells of some thousands of spins): 60 s on 16 vCPUs (AMD EPYC).", "Together these used 1.9 vCPU-hours."]}}